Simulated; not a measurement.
{"formula": "C32H26CoF6N4O6", "space_group": "P-1", "property": "refractive index and optical absorption", "method": {"name": "r²SCAN+rVV10 by independent particles, moved to HSE06's gap, without excitons, local fields, phonons or spin–orbit coupling", "program": "dft", "known_error": "We have no test on magnets, and in our tests on 54 other crystals with direct gaps over 1.2 eV, it missed the refractive index measured below the gap by 3% on average."}, "notes": ["The onsets share the error of HSE06's gap. In our tests on 44 magnetic insulators of 3d metals, HSE06 missed the measured gap, mostly an edge of absorption, by 0.7 eV on average, and was usually too wide.", "The remaining notes are on the crystal's structure and ground state.", "Without a U, the gap in r²SCAN+rVV10 of a compound with moments on an open d shell can be several times too narrow.", "r²SCAN+rVV10 can choose the wrong magnetic order, or give one to a crystal that really has none."], "caution": "Some of these results are doubtful; see the notes after them.", "structure": {"cell": {"a": 5.434, "b": 11.287, "c": 12.338, "alpha": 96.41, "beta": 86.21, "gamma": 75}, "sites": [["N", "2i", 0.0475, 0.1721, 0.9634], ["N", "2i", 0.2125, 0.3303, 0.9533], ["H", "2i", -0.1831, 0.3343, 0.5573], ["H", "2i", 0.2176, 0.7819, 0.1573], ["H", "2i", -0.0115, 0.4127, 0.8294], ["H", "2i", 0.1833, 0.9398, 0.4237], ["H", "2i", 0.2749, 0.5038, 0.8328], ["H", "2i", 0.2824, 0.8663, 0.5886], ["H", "2i", 0.108, 0.2069, 0.6705], ["H", "2i", 0.22, 0.9285, 0.8153], ["H", "2i", 0.3424, 0.1969, 0.0626], ["H", "2i", 0.5156, 0.6544, 0.8741], ["H", "2i", 0.4438, 0.9572, 0.8832], ["H", "2i", 0.5746, 0.7428, 0.7024], ["H", "2i", 0.3952, 0.1045, 0.7653], ["Co", "1a", 0, 0, 0], ["C", "2i", -0.0676, 0.2411, 0.8864], ["C", "2i", -0.0677, 0.3799, 0.3501], ["C", "2i", 0.033, 0.3386, 0.8784], ["C", "2i", 0.2016, 0.9902, 0.2222], ["C", "2i", 0.0144, 0.2903, 0.526], ["C", "2i", 0.2138, 0.2282, 1.0027], ["C", "2i", 0.1042, 0.3051, 0.4213], ["C", "2i", 0.3717, 0.502, 0.9065], ["C", "2i", 0.3777, 0.9043, 0.3841], ["C", "2i", 0.179, 0.2195, 0.5897], ["C", "2i", 0.417, 0.9263, 0.2806], ["C", "2i", 0.359, 0.4152, 0.977], ["C", "2i", 0.4786, 0.8213, 0.5557], ["C", "2i", 0.511, 0.5869, 0.9294], ["C", "2i", 0.5636, 0.8354, 0.4494], ["C", "2i", 0.3567, 0.2478, 0.3798], ["O", "2i", 0.0204, 0.975, 0.73], ["O", "2i", 0.2579, 1.0007, 0.1214], ["O", "2i", 0.3127, 0.9114, 0.8823], ["F", "2i", -0.1338, 0.3087, 0.2671], ["F", "2i", 0.2863, 0.5475, 0.5958], ["F", "2i", 0.0498, 0.4554, 0.3003]], "relaxed_in": "r²SCAN+rVV10", "starting_structure": "a measured one from the Crystallography Open Database"}, "values": {"refractive_index_at_long_wavelengths": 1.72, "electronic_permittivity": 2.97, "refractive_index_at_589_nm": 1.77, "refractive_index_at_589_nm_by_polarisation": {"at 48° from b": 1.6, "at 24° from a": 1.74, "at 30° from c": 1.95}, "birefringence_at_long_wavelengths": 0.297, "birefringence_at_589_nm": 0.342, "abbe_number": 22, "onset_of_direct_absorption_at_1_per_μm_eV": 3.41, "onset_above_band_gap_eV": 0.31, "onset_of_direct_absorption_at_10_per_μm_eV": 4.92, "direct_absorption_at_589_nm_per_μm": 0, "efficiency_of_an_ideal_solar_cell_0.5_μm_thick_by_direct_absorption_percent": 2.0}, "ground_state": {"method": "r²SCAN+rVV10", "program": "dft", "energy_above_hull_meV_per_atom": 266, "magnetic_order": "ferromagnetic", "kind_of_order_is_decided_in_this_method": false}, "notes_on_the_results": {"notes": ["Every transition is moved up by 1.76 eV, which makes the least direct gap 3.10 eV, as in HSE06. That is also its band gap.", "The transition across r²SCAN+rVV10's least direct gap, at Γ, is forbidden or nearly so: its Kane energy 2|p|²/m is under 0.01 eV. The first transition at that point whose mean Kane energy is 1 eV or more lies 1.86 eV higher.", "Direct absorption that is under 1 per μm, but can still matter in a thick piece, begins at the least direct gap of 3.10 eV.", "Some polarisation reaches 1 per μm at 3.15 eV, and at 4.86 eV all of them do, a spread of 1.71 eV. The first polarisation lies at 24° from c and the last at 53° from c, 76° apart. In between, the strongest absorption falls back to 0.84 per μm, at 4.58 eV.", "Up to 10 eV, the mean ε₂, smoothed by 0.1 eV, has 5 peaks, of which the lowest in energy and the most prominent are 0.27 at 4.0 eV, 5.4 at 5.1 eV, 2.4 at 6.8 eV and 1.8 at 7.8 eV.", "Sunlight (AM1.5G) offers 1.3 mA/cm² above the band gap of 3.10 eV, of which a film 500 nm thick on a mirror, with no reflection at its front, absorbs 0.8. With only the radiative loss of a perfect absorber with that gap, a film's efficiency would be 2.0%. That is as uncertain as the absorption near the edge.", "The shift exceeds the gap that it corrects, so the strength of the absorption near the edge is uncertain. Where that absorption is strong, the index is uncertain too, even at long wavelengths. In a magnet one shift for all transitions is crude, and those within an ion's own shell, which colour many such crystals, are missing. Local fields would lower the index and the absorption most for light polarised perpendicular to its chains.", "The remaining notes are on the crystal's structure and ground state.", "The crystal's relaxation moved far from the starting structure.", "Its volume ends 12% smaller and its cell's c ends 6% shorter than in the measured structure from which it began. The calculation leaves out thermal and zero-point expansion.", "The magnetic order is undecided, since the lowest states are too close to rank with confidence.", "The gap depends on the order: in r²SCAN+rVV10 and on the same k-points, another state, with opposed spins and no net moment, has a gap that is 0.06 eV wider."]}, "run_times": {"this_property": ["HSE06 single point with band energies (75 atoms, 12 k-points, bands at 4 k-points, spin-polarised): 1.9 min on 32 vCPUs (AMD EPYC).", "r²SCAN+rVV10 single point with independent-particle optics (75 atoms, 72 k-points, 318 bands, k·p interpolation between the k-points, spin-polarised): 5.0 min on 16 vCPUs (AMD EPYC).", "r²SCAN+rVV10 single point with independent-particle optics (75 atoms, 72 k-points, 1 k-point for the optics, 94 empty bands, spin-polarised): 5.2 min on 16 vCPUs (AMD EPYC).", "Together these used 3.7 vCPU-hours."]}}